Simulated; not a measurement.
{"material": "amorphous Ge₃₉Si₁₇Se₄₄", "nominal_atomic_percent": {"Ge": 39.0, "Se": 44.0, "Si": 17.0}, "how_its_cells_were_made": "A learned potential (a NEP) cooled 6 melts of about 100 atoms (starting temperature 1200 K) at 0.7 K/ps, under 0.3 GPa, and another, PET-MAD, annealed them. VASP, in r²SCAN+rVV10 without spin, then relaxed each glass's atoms and volume at 0 K. The melts were cooled under a load, which was chosen to bring six trial glasses near their measured densities. So fast a quench leaves more disorder than a real glass has, and the composition may really crystallise or unmix.", "cells": 6, "density": {"method": "The volume that VASP's r²SCAN+rVV10 gave after the learned potential's quench.", "known_error": "It was about 4% under the measured density in 32 chalcogenide glasses and films.", "g_per_cm3": 4.27}, "thermal_conductivity": {"method": "Calculated by the harmonic theory of Allen and Feldman, in r²SCAN+rVV10 without spin, by our plane-wave PAW DFT code. That relaxed each cell's atoms again at its volume, to 0.003 eV/Å, and found its force constants by perturbation theory, at 300 eV and Γ. They were interpolated to 4×4×4 wavevectors, with the long-ranged forces of the Born charges. Those forces are left out in cells 1, 4 and 6, where the filled and empty levels at that k-point, which may be a defect's, lie within 0.5 eV, and the levels there are smeared by 0.05 eV. A mode's diffusivity sums its couplings to the others by the heat flux, and we gave that sum's delta function a Gaussian's standard deviation of 0.48 to 0.51 meV, which is four spacings of the lower half of the modes. The modes have Bose–Einstein statistics, and the structure is frozen at every temperature. Anharmonicity, the long free paths of sound waves, any electrons' heat and a film's interfaces are left out.", "known_error": "It usually reads low, and it failed its check on changes. For about 35 chalcogenide glasses and films at room temperature, it gave a median of about 0.75 of the measured value, and 0.6 to 1.15 for eight in ten. Most bulk selenides read about 0.7, as did Ge₂Sb₂Te₅, the best-measured film, while one laboratory's films and two Te-rich glasses mostly read high. It followed the changes among bulk Ge–Ga–Se glasses, but among like tellurides it did worse than assuming none. Other temperatures are unchecked, and many such glasses soften or crystallise below 600 K.", "numerical_tests": "In tests on about ten chalcogenide cells, another k-point moved the value at 300 K by up to 4%, and the recommended 500 eV by about 1% at most. Leaving out the Born charges' forces lowered it by 2 to 6%. VASP's force constants, with our own sum, gave 7% more in one cell. Twice the atoms moved GeSe₂'s by −1 ± 3%.", "at_300_k_w_per_m_k": 0.203, "its_standard_error_over_the_cells": 0.004, "by_cell_at_300_k_w_per_m_k": {"1": 0.197, "2": 0.208, "3": 0.197, "4": 0.195, "5": 0.2, "6": 0.218}, "thermal_diffusivity_at_300_k_mm2_per_s": 0.14, "by_temperature_w_per_m_k": {"100 K": 0.176, "150 K": 0.191, "200 K": 0.197, "250 K": 0.201, "300 K": 0.203, "400 K": 0.205, "500 K": 0.206, "600 K": 0.206}}, "minimum_thermal_conductivity": {"method": "Cahill and Pohl's formula, for comparison, with the speeds of sound from Voigt's averages of VASP's r²SCAN+rVV10 elastic constants. For those a learned potential proposed how the ions follow a strain.", "known_error": "It reads high. For about 35 chalcogenides, the value at 300 K was a median 1.3 times the measured one, and 1.1 to 2.1 for eight in ten. Such cells' Young's moduli average about 14% under the measured ones, so the speeds are probably a little low.", "longitudinal_and_transverse_speeds_km_per_s": [3.18, 1.82], "at_300_k_w_per_m_k": 0.42, "at_high_temperature_w_per_m_k": 0.43}, "thermodynamics": {"method": "Our harmonic sums over the same r²SCAN+rVV10 modes of our DFT code, at constant volume.", "known_error": "They weren't checked against measurements. They leave out anharmonicity, expansion, the glass transition and the configurational entropy.", "heat_capacity_j_per_g_k": {"100 K": 0.226, "150 K": 0.28, "200 K": 0.31, "250 K": 0.327, "300 K": 0.338, "400 K": 0.35, "500 K": 0.356, "600 K": 0.36}, "vibrational_entropy_at_300_k_j_per_k_and_mole_of_atoms": 35.7, "zero_point_energy_mev_per_atom": 33.7}, "vibrations": {"method": "Our sums over the same harmonic r²SCAN+rVV10 modes and Allen–Feldman diffusivities of our DFT code, with the cells pooled. A participation ratio is 1 where all atoms share a mode's energy equally.", "known_error": "They weren't checked against measurements. In four cells of various glasses, VASP's wavenumbers agreed within about 5 cm⁻¹ (root mean square). So small a cell describes the lowest band poorly, and overstates a localised mode's participation ratio.", "columns": ["per cent of the modes", "their mean diffusivity in mm²/s", "per cent of the conductivity at 300 K", "their mean participation ratio at Γ", "per cent of the infrared intensity at Γ, by the Born charges of cells 2, 3 and 5"], "by_wavenumber_per_cm": {"0 to 50": [9.4, 0.395, 28.8, 0.35, 1.1], "50 to 100": [23.6, 0.228, 41.1, 0.44, 5.1], "100 to 150": [17.0, 0.129, 16.5, 0.39, 5.9], "150 to 200": [11.9, 0.081, 7.1, 0.25, 12.0], "200 to 250": [13.5, 0.044, 4.2, 0.19, 13.5], "250 to 300": [8.6, 0.018, 1.1, 0.11, 8.2], "300 to 350": [1.9, 0.007, 0.1, 0.05, 4.8], "350 to 400": [5.5, 0.02, 0.6, 0.06, 25.6], "400 to 450": [5.9, 0.015, 0.5, 0.05, 17.3], "450 to 500": [2.3, 0.005, 0.1, 0.03, 6.1], "500 to 550": [0.4, 0.0, 0.0, 0.03, 0.5]}}, "dielectric_response": {"method": "Perturbation theory in r²SCAN+rVV10 by our DFT code, on one shifted k-point, with the ions' part from the harmonic modes at Γ. One soft mode can dominate that part in a cell, so these are medians over cells 2, 3 and 5.", "known_error": "These weren't checked against measurements, and defect levels in a quenched cell's gap can inflate them. In 99 chalcogenide cells the electronic constant was a median 6% above that of a method in VASP, and the static one 9%. In cells 2, 3 and 5, the program warned that the k-points may be too few for this response.", "electronic_dielectric_constant": 9.57, "static_dielectric_constant": 14.2, "mean_born_charges_e": {"Ge": 1.03, "Se": -1.65, "Si": 1.89}}, "run_times": ["r²SCAN+rVV10 relaxation, perturbation theory and Allen–Feldman sums in our DFT code, 3 runs (100 atoms): 673 to 804 s each on 16 vCPUs (AMD EPYC).", "r²SCAN+rVV10 relaxation, perturbation theory with a field and Allen–Feldman sums in our DFT code, 3 runs (100 atoms): 847 to 924 s each on 16 vCPUs (AMD EPYC)."]}